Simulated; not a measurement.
{"material": "amorphous SiO₂/largely crystalline HfO₂ with an oxide layer of 75% Dy and 25% Na", "family": "dipole layers between amorphous silica and largely crystalline hafnia", "design": {"dopant": "Na", "codopant": "Dy", "share": 75}, "added_cations_1e14_per_cm2": {"Dy": 5.44, "Na": 1.81}, "method": "Learned potentials made this structure. NEP89 quenched the two films, and PET-MAD relaxed them, and then, with every mass set to 25 u, melted the middle of the stack at 5000 K, held it at 3200 K for 4.5 ps, cooled it to 1400 K in 9 ps and then to 100 K, and relaxed it. r²SCAN in our DFT code at 500 eV (PAW, Γ point, dipole correction) then relaxed it for up to 12 steps, towards 0.12 eV/Å. Atoms tagged 0 stayed where the potentials put them, and those tagged 2 moved as one body. The undoped stacks' and crystalline oxides' values were calculated beforehand in our DFT code, with the same PAW files. A threshold shift is the vacuum step of a blank, which is the same stack with a layer of HfO₂, less this stack's. The learned potential is poor for open 4f shells, so it melted Y in place of Dy, and only the DFT relaxation tells the two apart. There Dy is trivalent, with its 4f electrons held in the core, so their levels are left out of the gap.", "check_against_measurements": "This method missed its check: for six elements, differences between mean shifts were 0.32 V off, where 0.25 was allowed and predicting no change gives 0.44. That supports a large change's direction, and not its size. The other quantities are unchecked. Measured with Dy alone, in other stacks: about −0.25 V from a 1 nm cap, of which an unknown share reached the interface (Van Elshocht et al., Journal of Vacuum Science and Technology B 27, 209, 2009). No measured shift was compared for Na.", "limits": "There is no silicon channel, gate metal or fixed charge, and the layer was put at the interface by hand. The potentials have no explicit long-range electrostatics. PET-MAD's energies favour large dipoles more than r²SCAN's do, so it probably exaggerates differences between layers. The slab's free faces can set its gap. The melt's height is fixed by an assumed volume for each oxide, which the added thickness mostly repeats.", "note": "This is one small glass. Its step scatters from glass to glass by 0.6 to 1.2 V, depending on the layer, so only the mean of many is a prediction. A state's shares are as our DFT code divides it among the atoms, and another division would give other shares.", "caution": "Some of these results are doubtful; see the notes after them.", "zero_of_the_shifts": "The blank only adds HfO₂ to HfO₂, which should shift nothing, yet its vacuum step lies 0.26 ± 0.05 V from that of the stack with no layer, for an unknown cause. So the zero of these shifts is unsure by about that much, and those from the blank were mostly more negative than the measured ones.", "threshold_shift_of_all_cells_V": {"mean": -0.84, "standard_error": 0.089, "cells": 127, "mean_from_the_stack_with_no_layer": -0.579}, "r2SCAN": {"vacuum_step_hafnia_less_silica_eV": -1.06, "slab_gap_eV": 3.741, "highest_filled_state_shares": {"Si": 0.03, "O": 0.93, "Hf": 0.01, "Na": 0.0, "Dy": 0.03}, "lowest_empty_state_shares": {"Si": 0.0, "O": 0.39, "Hf": 0.61, "Na": 0.0, "Dy": 0.0}, "threshold_shift_V": -0.853, "largest_force_left_eV_per_angstrom": 0.056, "dopants": {"Dy": {"effective_coordination_number": 5.41, "oxygen_bond_angstrom": 2.264, "share_of_its_oxygens_on_Si": 0.65, "share_of_its_oxygens_on_Hf": 0.35}, "Na": {"effective_coordination_number": 4.78, "oxygen_bond_angstrom": 2.463, "share_of_its_oxygens_on_Si": 1.0, "share_of_its_oxygens_on_Hf": 0.0}}, "Si_O_Si_bridges": 41, "oxygens_on_one_Si": 14, "O_O_bonds": 0}, "structure_from_the_learned_potentials": {"cell_angstrom": [10.5, 10.5, 29.0], "elements": "Si Si O O O O Si Si O Si Si Si O O Si O O O O O Si Si Si O Si Si O O Si Si O Si O O O O O Si Si O O O O O O O O O O O Si O Si O O O Si O O O Si O O O O O O O O Si Si O O O O O O O O Hf Hf O Hf Hf O O Hf O O Hf Hf O O O Hf O O O O O O O Hf O O Hf Hf Hf Hf O O Hf Hf O O O Hf Hf O O O O O O Hf O O Hf Hf O O O O Hf O O Hf O O O Hf O Hf O Na O O O O Dy O Dy Dy O O O Dy Dy O Na O Dy", "tags": "010100010111011111010101011000001110111100011011101101011010000110011010122222112222222112211212121211111112222112212221112122121212211111221111111111111111111111", "positions_angstrom": [[0.085, 1.847, 6.362], [0.996, 8.103, 9.417], [5.733, 1.923, 9.024], [1.38, 2.895, 11.244], [9.48, 2.924, 5.731], [9.494, 8.159, 6.302], [8.336, 3.964, 6.358], [0.386, 9.469, 12.128], [6.788, 7.422, 6.072], [2.987, 3.147, 11.398], [6.924, 1.918, 10.186], [3.931, 1.671, 13.634], [6.843, 3.628, 5.783], [3.194, 6.935, 11.388], [4.808, 7.214, 11.167], [3.162, 4.441, 12.38], [5.544, 5.777, 10.929], [9.624, 10.313, 11.47], [8.656, 5.58, 6.253], [1.538, 10.36, 12.826], [0.212, 9.227, 6.653], [0.243, 4.093, 11.324], [4.4, 2.756, 8.629], [9.878, 4.152, 12.664], [8.275, 7.118, 6.734], [8.569, 7.23, 9.906], [1.268, 9.017, 10.732], [4.267, 8.167, 5.29], [3.259, 9.254, 6.041], [3.869, 7.798, 8.409], [1.657, 8.867, 5.929], [5.261, 3.991, 6.044], [8.716, 3.723, 14.821], [8.097, 5.91, 10.759], [10.472, 8.264, 13.072], [4.216, 2.88, 5.419], [4.582, 0.203, 13.798], [8.904, 2.088, 15.008], [6.873, 4.978, 11.467], [3.597, 3.329, 9.902], [1.594, 2.156, 5.813], [10.28, 0.24, 6.166], [2.362, 7.375, 8.837], [4.797, 7.989, 9.712], [3.598, 1.806, 12.018], [8.092, 7.309, 8.354], [8.365, 1.622, 9.448], [2.638, 1.878, 14.607], [6.898, 3.41, 10.869], [3.715, 9.208, 7.611], [9.986, 4.632, 14.26], [7.972, 8.537, 10.676], [5.203, 6.975, 5.97], [6.92, 5.007, 13.059], [8.313, 3.641, 7.938], [7.645, 9.49, 13.141], [8.025, 9.897, 11.647], [0.012, 2.103, 7.963], [10.205, 7.181, 9.75], [4.516, 6.73, 7.409], [3.172, 1.799, 6.09], [5.078, 5.465, 5.344], [3.427, 1.845, 7.701], [1.066, 5.498, 11.365], [9.908, 3.723, 9.981], [3.462, 0.288, 5.533], [4.916, 3.97, 7.656], [3.104, 7.68, 17.884], [6.974, 0.617, 11.18], [9.313, 2.744, 8.832], [2.36, 5.887, 12.288], [0.502, 9.185, 8.271], [4.827, 2.989, 13.903], [4.481, 4.178, 21.897], [2.004, 2.422, 23.654], [4.813, 5.928, 23.708], [10.063, 2.42, 23.709], [2.004, 5.925, 23.655], [8.488, 7.702, 18.096], [9.652, 5.891, 18.421], [3.37, 9.424, 22.182], [7.253, 9.426, 23.653], [5.958, 7.674, 23.283], [0.706, 4.17, 23.284], [4.48, 0.676, 21.898], [1.953, 7.675, 21.696], [0.706, 7.671, 23.283], [3.073, 5.892, 19.916], [9.666, 1.209, 13.938], [0.709, 0.671, 23.284], [8.621, 9.423, 22.181], [8.324, 4.159, 17.995], [0.462, 7.332, 17.716], [9.733, 0.672, 21.896], [4.376, 2.583, 18.268], [7.203, 7.671, 21.696], [2.19, 9.12, 15.159], [2.004, 9.423, 23.654], [0.665, 9.322, 19.549], [7.255, 5.926, 23.656], [5.984, 9.636, 19.377], [3.146, 9.328, 20.016], [7.139, 3.994, 19.557], [0.702, 0.648, 17.862], [5.566, 7.29, 18.532], [1.788, 7.621, 19.493], [1.722, 4.172, 19.569], [3.369, 5.927, 22.182], [5.956, 0.674, 23.284], [4.812, 9.424, 23.708], [7.251, 2.423, 23.653], [4.466, 9.242, 18.065], [9.842, 9.398, 17.952], [10.064, 5.921, 23.706], [1.953, 4.174, 21.698], [6.08, 2.143, 19.236], [8.62, 2.421, 22.182], [8.62, 5.922, 22.181], [4.81, 2.427, 23.71], [8.445, 9.399, 20.099], [3.152, 2.52, 20.032], [7.324, 1.753, 15.243], [9.731, 4.17, 21.898], [8.481, 2.414, 20.036], [3.37, 2.426, 22.181], [7.203, 0.673, 21.697], [0.304, 4.223, 18.062], [5.955, 4.175, 23.285], [9.838, 2.358, 18.227], [7.2, 4.175, 21.698], [8.115, 5.907, 19.978], [1.953, 0.676, 21.697], [9.731, 7.673, 21.894], [7.161, 7.833, 19.568], [10.025, 9.354, 16.016], [2.933, 4.139, 17.836], [7.319, 0.61, 19.619], [9.934, 2.058, 16.262], [4.482, 7.676, 21.895], [10.063, 9.421, 23.708], [1.917, 0.586, 19.503], [0.473, 5.957, 19.919], [4.229, 5.904, 17.905], [5.486, 9.458, 16.462], [8.263, 7.205, 13.148], [5.172, 8.108, 12.426], [0.703, 2.343, 19.738], [4.869, 2.836, 16.447], [9.557, 6.124, 14.642], [6.359, 3.939, 15.001], [4.629, 5.47, 16.012], [0.634, 7.581, 15.177], [3.037, 3.957, 15.357], [0.942, 4.307, 14.864], [3.542, 0.652, 18.165], [2.264, 6.608, 13.722], [3.22, 8.86, 13.339], [6.484, 10.308, 14.765], [5.386, 4.517, 18.833], [1.053, 0.843, 10.077], [8.565, 0.575, 18.079], [0.914, 0.478, 15.097]]}, "structure_after_r2SCAN": {"cell_angstrom": [10.5, 10.5, 29.0], "elements": "Si Si O O O O Si Si O Si Si Si O O Si O O O O O Si Si Si O Si Si O O Si Si O Si O O O O O Si Si O O O O O O O O O O O Si O Si O O O Si O O O Si O O O O O O O O Si Si O O O O O O O O Hf Hf O Hf Hf O O Hf O O Hf Hf O O O Hf O O O O O O O Hf O O Hf Hf Hf Hf O O Hf Hf O O O Hf Hf O O O O O O Hf O O Hf Hf O O O O Hf O O Hf O O O Hf O Hf O Na O O O O Dy O Dy Dy O O O Dy Dy O Na O Dy", "tags": "010100010111011111010101011000001110111100011011101101011010000110011010122222112222222112211212121211111112222112212221112122121212211111221111111111111111111111", "positions_angstrom": [[0.085, 1.847, 6.362], [0.995, 8.058, 9.379], [5.733, 1.923, 9.024], [1.354, 2.723, 11.164], [9.48, 2.924, 5.731], [9.494, 8.159, 6.302], [8.336, 3.964, 6.358], [0.426, 9.271, 12.097], [6.788, 7.422, 6.072], [2.961, 2.941, 11.323], [6.961, 1.812, 10.136], [3.981, 1.395, 13.411], [6.843, 3.628, 5.783], [3.333, 6.659, 11.247], [4.924, 7.04, 11.071], [3.152, 4.173, 12.391], [5.673, 5.624, 10.788], [9.677, 10.108, 11.39], [8.656, 5.58, 6.253], [1.599, 10.117, 12.812], [0.212, 9.227, 6.653], [0.295, 3.984, 11.273], [4.4, 2.756, 8.629], [9.972, 4.07, 12.626], [8.275, 7.118, 6.734], [8.604, 7.127, 9.878], [1.332, 8.895, 10.713], [4.267, 8.167, 5.29], [3.259, 9.254, 6.041], [3.869, 7.798, 8.409], [1.657, 8.867, 5.929], [5.261, 3.991, 6.044], [8.889, 3.423, 14.739], [8.2, 5.781, 10.706], [10.542, 8.015, 12.985], [4.216, 2.88, 5.419], [4.605, -0.073, 13.583], [9.1, 1.781, 14.805], [6.982, 4.848, 11.393], [3.587, 3.328, 9.886], [1.594, 2.156, 5.813], [10.28, 0.24, 6.166], [2.362, 7.375, 8.837], [4.836, 7.938, 9.692], [3.559, 1.546, 11.819], [8.092, 7.309, 8.354], [8.398, 1.554, 9.378], [2.72, 1.627, 14.422], [7.009, 3.281, 10.844], [3.715, 9.208, 7.611], [10.066, 4.452, 14.232], [7.962, 8.397, 10.65], [5.203, 6.975, 5.97], [7.021, 4.853, 12.982], [8.313, 3.641, 7.938], [7.718, 9.344, 13.079], [8.067, 9.756, 11.584], [0.012, 2.103, 7.963], [10.233, 7.103, 9.693], [4.516, 6.73, 7.409], [3.172, 1.799, 6.09], [5.078, 5.465, 5.344], [3.427, 1.845, 7.701], [1.179, 5.342, 11.24], [9.9, 3.705, 9.969], [3.462, 0.288, 5.533], [4.916, 3.97, 7.656], [3.381, 7.093, 17.601], [7.032, 0.484, 11.101], [9.313, 2.744, 8.832], [2.476, 5.668, 12.169], [0.502, 9.185, 8.271], [4.948, 2.671, 13.626], [4.816, 3.579, 21.594], [2.339, 1.824, 23.352], [5.148, 5.329, 23.406], [10.398, 1.822, 23.406], [2.339, 5.326, 23.352], [8.762, 7.126, 17.799], [9.946, 5.32, 18.114], [3.705, 8.826, 21.879], [7.588, 8.828, 23.35], [6.293, 7.075, 22.98], [1.041, 3.571, 22.981], [4.815, 0.077, 21.595], [2.288, 7.077, 21.393], [1.04, 7.072, 22.98], [3.39, 5.314, 19.633], [9.882, 0.97, 13.709], [1.044, 0.072, 22.981], [8.956, 8.825, 21.878], [8.615, 3.596, 17.729], [0.74, 6.824, 17.459], [10.068, 0.073, 21.594], [4.664, 2.013, 17.936], [7.538, 7.072, 21.393], [2.394, 8.794, 15.064], [2.339, 8.824, 23.352], [0.992, 8.784, 19.28], [7.59, 5.328, 23.353], [6.284, 9.036, 19.11], [3.466, 8.74, 19.724], [7.431, 3.407, 19.262], [0.972, 0.144, 17.6], [5.864, 6.719, 18.254], [2.074, 7.059, 19.205], [2.026, 3.597, 19.287], [3.704, 5.328, 21.879], [6.29, 0.075, 22.981], [5.147, 8.825, 23.405], [7.586, 1.824, 23.35], [4.735, 8.66, 17.823], [10.088, 8.845, 17.753], [10.398, 5.323, 23.403], [2.288, 3.575, 21.396], [6.397, 1.559, 18.854], [8.955, 1.822, 21.88], [8.955, 5.323, 21.878], [5.145, 1.829, 23.407], [8.768, 8.814, 19.781], [3.472, 1.942, 19.727], [7.528, 1.446, 15.04], [10.066, 3.571, 21.595], [8.772, 1.828, 19.756], [3.705, 1.828, 21.878], [7.538, 0.074, 21.394], [0.597, 3.641, 17.822], [6.29, 3.576, 22.982], [10.115, 1.796, 18.022], [7.535, 3.577, 21.396], [8.439, 5.322, 19.68], [2.288, 0.078, 21.394], [10.066, 7.074, 21.591], [7.467, 7.244, 19.274], [10.229, 8.927, 15.833], [3.207, 3.59, 17.541], [7.584, 0.027, 19.326], [10.131, 1.65, 16.054], [4.816, 7.077, 21.592], [10.398, 8.823, 23.405], [2.231, 0.04, 19.212], [0.78, 5.397, 19.614], [4.523, 5.345, 17.689], [5.747, 8.958, 16.24], [8.262, 7.053, 13.232], [5.279, 7.857, 12.379], [1.011, 1.777, 19.513], [5.096, 2.252, 16.114], [9.558, 5.895, 14.694], [6.502, 3.578, 14.782], [4.89, 4.953, 15.782], [0.838, 7.19, 15.045], [3.162, 3.641, 15.13], [1.064, 4.25, 14.806], [3.837, 0.077, 17.888], [2.412, 6.407, 13.582], [3.283, 8.606, 13.18], [6.477, 10.11, 14.617], [5.676, 3.924, 18.552], [0.838, 0.684, 10.011], [8.837, 0.024, 17.811], [1.061, 0.113, 14.995]]}, "notes_on_the_results": {"known_limit": "Where our DFT code holds a lanthanide's 4f shell in the core, it uses pslibrary's PAW files with an added f projector. That projector was set by agreement with VASP, so a repeat in VASP isn't wholly independent. "}, "run_times": ["melt and quench of 2 cells with the learned potential PET-MAD, 64 runs (162 atoms): 2,286 to 7,151 s each on 4 vCPUs (AMD EPYC, Intel Xeon).", "r²SCAN relaxation in our DFT code, 127 runs (162 atoms): 120 to 1,140 s each on 16 vCPUs (AMD EPYC, Intel Xeon).", "HSE06 single point in our DFT code, 4 runs (162 atoms): 818 to 1,476 s each on 16 vCPUs (Intel Xeon)."]}